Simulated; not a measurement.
{"step": "SiF(CH3)2* → Si(CH3)2* + F*", "face": "Pt(111)", "about": "Part of a network of reactions for the thermal atomic layer deposition of Pt on itself. The slab was cut from the crystal at rev-vdW-DF2's lattice (a = 3.954 Å), and is 6.8 Å thick, with its lowest 50% of atoms held. In rev-vdW-DF2's tests of this slab with Cl, CO and an adatom, a finer k-mesh than the energies' moved an energy of adsorption by up to 0.02 eV (1.5%), a wider cell (where the site was the same) by 0.03 eV (1.7%), and more held layers by 0.04 eV (2.7%), where the percentages are of those energies' mean size.", "method": "Plane-wave PAW DFT in our DFT code. rev-vdW-DF2 made the structures and vibrations, from starts that learned potentials proposed, and r²SCAN+rVV10, optB88-vdW and RPBE are single points on those structures. optB88-vdW is close kin to rev-vdW-DF2, so their agreement shows little, and RPBE has no dispersion, so it binds large fragments too weakly. A star marks what is adsorbed. Each fragment is alone in its cell on a clean face, where a film that grows is crowded and rough. Energies are electronic, with no zero-point energy unless they say so. The slab is Pt76, with its lowest 38 atoms held, in a cell of 1.29 nm² by 25 Å, with a dipole correction. Its k-mesh is 2×2 shifted for structures and 3×3 shifted for energies, which are extrapolated from a Gaussian smearing of 0.2 eV. Each energy had a search for lower electronic states. rev-vdW-DF2's also tested for a magnet, and the other methods have spin only where it found one. Wavenumbers are with the slab held still, so by the reduced mass the stretch of a bond to one of its atoms is too low, by up to about half where that atom is much the lighter. Reactants and products are each at their lowest found, and apart, from runs that aren't among those timed here. Atoms count as bonded within 1.22 times the sum of their covalent radii plus 0.1 Å, and hollows of different stacking aren't told apart.", "search": "The learned potential PET-MAD began 18 scans and 40 guesses with the bonds half made, and refined the lowest, which it also tried at 24 other places. Another learned potential climbed from 32 copies of the lowest tops. DFT tried 4 of the lowest paths, and a lower one may exist. Moves between sites and conformers are taken to be faster than the step. One calculator jumped between all these structures, which is the likely cause of any warning on its trajectory's energy.", "known_errors": ["Against 15 barriers of small molecules on Ru, Rh, Ir and NiAl, derived from measurements (three are those of functionals that match molecular beams, one of them RPBE), the mean absolute error was 0.41 eV (46% of the mean size) in rev-vdW-DF2, 0.50 (55%) in r²SCAN+rVV10, 0.35 (39%) in optB88-vdW and 0.16 (18%) in RPBE. On average rev-vdW-DF2 put the 7 from the gas 0.56 eV (77%) too low, the 5 splittings on the surface 0.29 eV (31%) too low and the 3 recombinations 0.28 eV (22%) too high. In rev-vdW-DF2, 29 differences between them of over 0.2 eV (0.87 on average) were 58% off, and 86% had the right sign. So rev-vdW-DF2 missed our pass mark (0.2 eV and 25%, with differences under 50% off and 85% right in sign). RPBE met it. Trends between faces are barely tested. No measured case had a halogen, a precursor or a large ligand, or was on Mo or a silicide.", "A random 162 steps were searched again on PET-MAD alone, about three times as hard and from another seed. In rev-vdW-DF2 its top was over 0.1 eV lower (about 14% of a typical barrier) in 24, and that much higher in 11. Only 10 of the lower ones were converged saddles that lead to the products, and those were at most 0.5 eV lower.", "As a test of the program alone, VASP made r²SCAN+rVV10 single points on the same structures for 1099 steps of smaller fragments without spin. Its barriers differed from our DFT code's by a mean 0.004 eV (0.6% of their mean size), and by at most 0.03."], "outcome": "The top is a saddle that was converged on DFT's forces, with a negative curvature along its mode. DFT relaxations from its two sides gave the structures before and after it. Those could stop at 0.05 eV/Å, so either may be a shelf and no true minimum.", "top_above_the_reactants_eV": {"rev-vdW-DF2": 1.53, "r²SCAN+rVV10": 1.53, "optB88-vdW": 1.61, "RPBE": 1.67, "range": "0.14 eV, 9% of their mean size (0.08 eV without RPBE)"}, "reaction_energy_eV": {"rev-vdW-DF2": 1.46, "r²SCAN+rVV10": 1.42, "optB88-vdW": 1.55, "RPBE": 1.52, "range": "0.13 eV, 9% of their mean size (0.13 eV without RPBE)", "signs": "agree"}, "rates": {"about": "By transition-state theory, at kT/h over the highest in free energy of the top and the two sides, with no tunnelling, diffusion or count of equivalent paths. Where two fragments meet, a constant is per site, and is to be multiplied by both coverages. The adsorbate's atoms vibrate harmonically on a rigid slab, with imaginary modes and those under 50 cm⁻¹ raised to that, which understates the entropy of what is loosely bound.", "°C": [200, 300, 400], "forward": {"rev-vdW-DF2_zero_point_change_to_the_top_eV": -0.05, "rev-vdW-DF2_prefactor_over_the_top_at_300_°C_per_s": "4.8e+12", "log10_rate_constant_per_s": {"rev-vdW-DF2": [-3.2, -0.3, 1.6], "r²SCAN+rVV10": [-3.2, -0.3, 1.6], "optB88-vdW": [-4.0, -1.1, 1.0], "RPBE": [-4.6, -1.6, 0.6], "range": [1.4, 1.3, 1.0], "range_without_RPBE": [0.8, 0.8, 0.6]}}, "backward": {"rev-vdW-DF2_zero_point_change_to_the_top_eV": -0.01, "rev-vdW-DF2_prefactor_over_the_top_at_300_°C_per_s": "1.9e+12", "log10_rate_constant_per_s": {"rev-vdW-DF2": [11.6, 11.7, 11.8], "r²SCAN+rVV10": [11.2, 11.4, 11.5], "optB88-vdW": [11.7, 11.8, 11.9], "RPBE": [10.8, 11.0, 11.2], "range": [0.9, 0.8, 0.7], "range_without_RPBE": [0.5, 0.4, 0.4]}}}, "in_rev-vdW-DF2": {"apart": {"SiF(CH3)2*": "Si to 1 Pt", "Si(CH3)2*": "Si to 2 Pt", "F*": "F to 1 Pt"}, "along_the_path": {"before": {"eV_against_the_top_on_the_structures_mesh": -1.53, "parting_Si5–F10_Å": 1.63, "bonded": "Si to 1 Pt"}, "top": {"eV_against_the_top_on_the_structures_mesh": 0.0, "parting_Si5–F10_Å": 2.64, "bonded": "Si to 3 Pt; F to 1 Pt"}, "after": {"eV_against_the_top_on_the_structures_mesh": -0.17, "parting_Si5–F10_Å": 3.74, "bonded": "Si to 2 Pt; F to 1 Pt"}}, "at_the_top": {"bonds_to_the_slab_Å": {"Si5–Pt(s)": [2.4, 2.43, 2.66], "F10–Pt(s)": [2.06]}, "own_bonds_Å": {"C1–Si5": 1.89, "Si5–C6": 1.89}, "bader_charge_e": 0.45, "bader_charges_e": {"C1": -0.69, "Si5": 2.23, "C6": -0.7, "F10": -0.61}, "work_function_eV": {"clean": 5.95, "with_it": 5.56}, "d_band_centre_of_the_bonded_atoms_when_clean_eV": -2.18, "largest_move_of_a_slab_atom_Å": 0.2, "wavenumbers_cm-1": "111i 69 73 99 120 132 134 152 188 206 296 385 633 657 686 716 741 839 1202 1216 1358 1378 1380 1397 2919 2925 2999 3003 3016 3036", "structure_Å": "C1 0.00 0.00 3.01; H2 0.82 -0.63 3.39; H3 -0.63 0.36 3.84; H4 0.45 0.87 2.51; Si5 -1.09 -1.12 1.95; C6 -2.05 -2.15 3.20; H7 -2.60 -2.98 2.76; H8 -1.34 -2.53 3.95; H9 -2.76 -1.47 3.71; F10 -2.57 1.06 2.07; Pt(s) -2.51 -1.26 0.02; Pt(s) 0.07 -2.35 0.20; Pt(s) -0.21 0.44 -0.02; Pt(s) -2.85 1.56 0.09"}}, "run_times": ["a search for a fragment's poses with the learned potential PET-MAD (86 atoms): 792 s on 16 vCPUs (Intel Xeon).", "a search for a step's saddles with the learned potential PET-MAD (86 atoms): 1,672 s on 16 vCPUs (AMD EPYC).", "rev-vdW-DF2 search for a saddle and its ends in our DFT code, with the learned potential PET-MAD choosing the steps, 2 runs (86 atoms): 1,706 to 2,228 s each on 16 vCPUs (AMD EPYC, Intel Xeon).", "rev-vdW-DF2 relaxation of a slab in our DFT code (76 atoms): 85 s on 16 vCPUs (Intel Xeon).", "rev-vdW-DF2 single point on a slab in our DFT code, with a search for lower electronic states, 3 runs (76 to 86 atoms): 26 to 776 s each on 16 vCPUs (AMD EPYC, Intel Xeon).", "r²SCAN+rVV10 single point on a slab in our DFT code, with a search for lower electronic states, 2 runs (76 to 86 atoms): 201 to 237 s each on 16 vCPUs (AMD EPYC).", "optB88-vdW single point on a slab in our DFT code, with a search for lower electronic states, 2 runs (76 to 86 atoms): 106 to 114 s each on 16 vCPUs (AMD EPYC, Intel Xeon).", "RPBE single point on a slab in our DFT code, with a search for lower electronic states, 2 runs (76 to 86 atoms): 67 to 88 s each on 16 vCPUs (Intel Xeon).", "searches for saddles and their ends with a learned potential, and not DFT (86 atoms): 17 s on one shared H100.", "rev-vdW-DF2 force constants of an adsorbate by finite differences in our DFT code, 2 runs (86 atoms): 777 to 1,546 s each on 16 vCPUs (AMD EPYC, Intel Xeon)."]}